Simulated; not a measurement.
{"formula": "Ag5Ga3", "space_group": "Pmm2", "property": "orbital make-up of the electronic states", "method": {"name": "r²SCAN, with Löwdin's projections of the states", "program": "our DFT code", "known_error": "In our tests on 61 crystals, our DFT code and VASP agreed within 0.05 eV on a centre and 1 point on a share nine times in ten, but another choice of orbitals often changes a share by 10 to 60% of itself, and typically moves a centre by 0.1 eV, or by 0.3 for an early metal's d and 0.7 for a metal's p."}, "notes": ["Our DFT code projects the states on free atoms' orbitals, made orthogonal by Löwdin's method, and our own script averages over energy, so counts and shares are approximate.", "A shell's centre is the mean energy of the middle 80% of its filled states, over all its element's atoms, and its marks are the means around their 10% and 90% points. Its count includes its share of the bonds, so a formally empty shell has one too.", "Energies are from the Fermi level, and states are counted down to −12 eV, or −17 for Ga 4s and Ga 4p. A shell may have gaps between its marks, so its centre is a mean and needn't be a level. Weight in a distant band can pull a mark far out, and the centre too.", "Densities of states are of both spins, and are converged to about 5%, except beside narrow peaks and in dips. Those at the Fermi level are averaged over about 0.1 eV, so beside a steep edge they take in its tail.", "The rest of the states lies in shells that aren't named, such as most elements' outer s, or in no orbital, as between the atoms. Most metals' empty p shells aren't projected on, so their neighbours' counts and shares take in part of that weight."], "structure": {"cell": {"a": 2.868, "b": 5.762, "c": 8.238}, "sites": [["Ag", "1a", 0, 0, 0], ["Ag", "1a", 0, 0, 0.486], ["Ag", "1b", 0, 0.5, 0.4832], ["Ag", "2h", 0.5, 0.2495, 0.7431], ["Ga", "1b", 0, 0.5, 0.986], ["Ga", "2h", 0.5, 0.2529, 0.2363]], "relaxed_in": "r²SCAN", "starting_structure": "a calculated one from the Alexandria database"}, "values": {"filled_shells": {"Ag 4d": {"electrons_per_atom": 9.8, "centre_eV": -5.12, "lower_mark_eV": -6.4, "upper_mark_eV": -3.8}, "Ga 4s": {"electrons_per_atom": 1.3, "centre_eV": -6.04, "lower_mark_eV": -10.2, "upper_mark_eV": -1.2}, "Ga 4p": {"electrons_per_atom": 2.2, "centre_eV": -4.14, "lower_mark_eV": -8.6, "upper_mark_eV": -0.7}}, "states_at_the_fermi_level_per_eV_per_atom": 0.26, "mean_states_per_eV_per_atom_in_ranges_from_the_fermi_level": {"−1.5 to 0 eV": 0.28, "−0.3 to 0 eV": 0.28, "0 to 0.3 eV": 0.27, "0 to 1.5 eV": 0.3}, "shares_at_the_fermi_level_percent": {"Ga 4p": 42, "Ga 4s": 17, "Ag 4d": 11, "the rest": 30}, "states_at_the_fermi_level_per_eV_per_atom_of_its_element": {"Ag 4d": 0.045, "Ga 4s": 0.12, "Ga 4p": 0.29}}, "ground_state": {"method": "r²SCAN", "program": "our DFT code", "energy_above_hull_meV_per_atom": 51, "magnetic_order": "none"}, "notes_on_the_results": {"notes": ["Within 1.5 eV of the Fermi level the density of states, per eV and atom and averaged over about 0.1 eV, is highest (0.35) at +0.55 eV. Within 1.5 eV of the Fermi level it is lowest (0.24) at −0.40 eV."]}, "run_times": {"this_property": ["Our DFT code, r²SCAN single point with density of states (8 atoms, 360 k-points, 2,208-point k-mesh for the density of states): 44 s on 16 vCPUs (AMD EPYC)."]}}